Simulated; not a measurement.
{"formula": "La2CuFeO6", "space_group": "R-3", "property": "effective masses", "method": {"name": "r²SCAN+U without spin–orbit coupling or phonons, as the bare bands' conductivity masses, averaged over each edge's carriers at 300 K", "program": "The DFT code and BoltzTraP2 26.3.1", "known_error": "We have no test on magnets, whose masses depend strongly on the functional and the U."}, "notes": ["A carrier's mass is the harmonic mean over directions.", "The distance to the next band is the least at one k-point, among the states within 0.1 eV of the edge.", "A density-of-states mass is that of one band with both spins which would hold as many carriers.", "The moments are held in their order, which a real crystal may have lost at 300 K. Another order, even of nearly the same energy, can halve or double a heavy mass.", "These masses can depend strongly on the U, and with the same U two codes differed by a quarter in one of our tests. Real carriers in such a crystal may hop as small polarons, which are left out.", "Coordinates of k are in the reciprocal axes of the conventional cell.", "The remaining notes are on the crystal's structure and ground state.", "r²SCAN+U can choose the wrong magnetic order, or give one to a crystal that really has none."], "caution": "Some of these results are doubtful; see the notes after them.", "structure": {"cell": {"a": 5.543, "c": 13.299}, "sites": [["La", "6c", 0, 0, 0.2495], ["Cu", "3a", 0, 0, 0], ["Fe", "3b", 0, 0, 0.5], ["O", "18f", 0.0015, 0.4397, 0.2499]], "relaxed_in": "r²SCAN+U (U = 2.5 eV on Fe)", "starting_structure": "a calculated one, made by putting other elements into a structure from the Materials Project or the Crystallography Open Database and relaxing it with the learned potential PET-OMat"}, "values": {"electron_mass_mₑ": 1.4, "electron_masses_by_direction_mₑ": {"in the ab plane": 1.6, "along c": 1.2}, "electron_density_of_states_mass_mₑ": 3.0, "effective_density_of_conduction_states_at_300_K_per_cm3": 1.3e+20, "conduction_bottom_at": "near k = (0, 0.4, 0.8)", "distance_to_the_next_conduction_band_of_its_spin_eV": 1.12, "distance_to_the_conduction_bottom_of_the_other_spin_eV": 1.67, "hole_mass_mₑ": 0.58, "hole_masses_by_direction_mₑ": {"in the ab plane": 0.55, "along c": 0.67}, "hole_density_of_states_mass_mₑ": 1.5, "effective_density_of_valence_states_at_300_K_per_cm3": 4.5e+19, "valence_top_at": "zone-boundary point k = (0.5, 0, 0.5)", "distance_to_the_next_valence_band_of_its_spin_eV": 0.06, "distance_to_the_valence_top_of_the_other_spin_eV": 0.33}, "ground_state": {"method": "r²SCAN+U", "program": "dft", "energy_above_hull_meV_per_atom": 0, "magnetic_order": "ferrimagnetic"}, "notes_on_the_results": {"notes": ["HSE06 puts the conduction bottom at zone-boundary point k = (0, 0.5, 1), so the electrons' masses may differ from these.", "The gap of these bands, 0.64 eV, is well under HSE06's, 1.40, but HSE06 can overstate the gaps of such compounds, so either may be the nearer.", "The remaining notes are on the crystal's structure and ground state.", "The crystal has moments on Cu, which has no U, and in our tests on such compounds the gap in r²SCAN+U was typically a third of HSE06's."]}, "run_times": {"this_property": ["r²SCAN+U single point with band energies, 5 runs (10 atoms, 7×7×7 k-mesh, spin-polarised): from 10 s (bands at 78 k-points) to 19 s (bands at 294 k-points) on 16 vCPUs (AMD EPYC), summing to 79 s.", "r²SCAN+U single point with band energies (10 atoms, 7×7×7 k-mesh, bands at 1 k-point, spin-polarised): 11 s on 4 vCPUs (AMD EPYC).", "BoltzTraP2, band interpolation and Boltzmann transport (10 atoms, 6 bands, 594 irreducible k-points): 7 s on 4 vCPUs (Intel Xeon).", "Together these used 22 vCPU-minutes."]}}